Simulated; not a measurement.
{"formula": "CoMnCrO4", "space_group": "P4_122", "property": "lattice thermal conductivity", "of": {"temperature_K": 600}, "method": {"name": "the phonons' Boltzmann equation with three-phonon, four-phonon and isotope scattering but none by spins, and wave-like tunnelling between branches, on forces from r²SCAN+U", "program": "The DFT code, phono3py 4.13 and FourPhonon 1.3, with our own scripts for the force constants", "known_error": "In our test of r²SCAN near 300 K on 44 crystals that are bonded in three dimensions, it lay typically 13% above single crystals' measured values and 50% above polycrystals', and one in ten was off by a factor of 2. None of those was a metal or a magnet, or held hydrogen."}, "notes": ["The conductivity is a mean over directions, for the perfect lattice as it is at 0 K, whether or not that survives to this temperature.", "The force constants were fitted to the forces in 50 randomly displaced supercells, with Born charges found by perturbation theory with PBEsol+U, on the crystal as relaxed in that, with a U of 3.32 eV on Co, 2.8 eV on Cr and 3.9 eV on Mn.", "The strongest bonds set the cubic forces' share, which says little of a loosely held atom.", "The carriers' medians are weighted by the heat that each mode carries, and that of the free path needn't be the product of the other two. These medians follow whichever modes still carry the heat, so more scattering can raise them.", "Branches are counted from the lowest at each wavevector.", "The phonons' mesh has 245 wavevectors, and a listed mode's share of the heat is that of all its equivalent wavevectors together. The modes nearest Γ also stand for the longer waves that the mesh misses, so their shares, and those of the lowest frequencies, depend on the mesh.", "Tunnelling between branches is in the conductivity, and is left out of the shares of the heat and of the medians.", "The crystal is taken as perfectly ordered, and any mixing of its elements on one kind of site, as in a solid solution, would usually lower the conductivity, and greatly if their masses differ widely.", "An element's sites are numbered in the order in which the structure lists them.", "The heat capacity and the diffusivity too are the vibrations' alone.", "Wavevectors q are in the reciprocal axes of the conventional cell.", "The remaining notes are on the crystal's structure and ground state.", "In our tests on oxides, the gap in r²SCAN with a U missed measured ones by 0.5 eV on average, and was about as often too wide as too narrow.", "r²SCAN+U can choose the wrong magnetic order, or give one to a crystal that really has none."], "caution": "Some of these results are doubtful; see the notes after them.", "values": {"conductivity_W_per_m_K": 14, "conductivity_by_axis_W_per_m_K": {"a": 14, "b": 14, "c": 14}, "isotopically_pure_conductivity_W_per_m_K": 14, "conductivity_in_100_nm_grains_W_per_m_K": 8.7, "frequency_below_which_heat_is_carried_in_100_nm_grains_cm-1": {"50%": 108, "90%": 290}, "percent_of_heat_by_the_lowest_three_branches_in_100_nm_grains": 55, "lattice_thermal_diffusivity_mm2_per_s": 3.8, "isochoric_heat_capacity_MJ_per_m3_K": 3.69, "heat_carriers": {"median_free_path_nm": 50, "median_speed_km_per_s": 3.7, "median_lifetime_ps": 12, "percent_of_heat_capacity_that_carries_half_the_heat": 0.83}, "frequency_below_which_heat_is_carried_cm-1": {"50%": 84, "90%": 253}, "percent_of_heat_by_frequency_cm-1": {"0 to 50": 21, "50 to 100": 43, "100 to 150": 17, "150 to 200": 3, "200 to 250": 6, "250 to 300": 5, "300 to 350": 2, "over 350": 3}, "percent_of_heat_by_branch": {"1": 20, "2": 27, "3": 22, "4": 5, "5": 5, "6": 0, "7 to 84": 20}, "modes_that_carry_the_most_heat": [{"branch": 3, "at": "q = (1/7, 0, 1/5)", "equivalent_wavevectors": 8, "frequency_cm-1": 85, "speed_km_per_s": 7.2, "lifetime_ps": 19, "percent_of_heat": 5.5}, {"branch": 3, "at": "q = (1/7, 0, 0)", "equivalent_wavevectors": 4, "frequency_cm-1": 60, "speed_km_per_s": 7.2, "lifetime_ps": 28, "percent_of_heat": 4.8}, {"branch": 2, "at": "q = (1/7, 0, 0)", "equivalent_wavevectors": 4, "frequency_cm-1": 32, "speed_km_per_s": 3.9, "lifetime_ps": 75, "percent_of_heat": 3.8}, {"branch": 2, "at": "q = (1/7, 0, 1/5)", "equivalent_wavevectors": 8, "frequency_cm-1": 39, "speed_km_per_s": 3.5, "lifetime_ps": 40, "percent_of_heat": 2.7}, {"branch": 3, "at": "q = (1/7, 1/7, 1/5)", "equivalent_wavevectors": 8, "frequency_cm-1": 100, "speed_km_per_s": 6.6, "lifetime_ps": 12, "percent_of_heat": 2.7}, {"branch": 2, "at": "q = (1/7, 1/7, 0)", "equivalent_wavevectors": 4, "frequency_cm-1": 48, "speed_km_per_s": 4.0, "lifetime_ps": 54, "percent_of_heat": 2.4}, {"branch": 2, "at": "q = (1/7, 1/7, 1/5)", "equivalent_wavevectors": 8, "frequency_cm-1": 57, "speed_km_per_s": 4.0, "lifetime_ps": 29, "percent_of_heat": 2.3}, {"branch": 1, "at": "q = (1/7, 0, 0)", "equivalent_wavevectors": 4, "frequency_cm-1": 24, "speed_km_per_s": 3.1, "lifetime_ps": 68, "percent_of_heat": 2.2}], "heat_capacity_weighted_anharmonic_linewidth_percent_of_frequency": 1.2, "cubic_forces_at_classical_thermal_displacements_percent_of_harmonic": 21, "four_phonon_percent_of_heat_carrying_phonons_scattering": 6, "tunnelling_percent_of_conductivity": 5}, "structure": {"cell": {"a": 5.887, "c": 8.315}, "sites": [["Co", "4a", 0, 0.2453, 0], ["Mn", "4c", 0.2483, 0.2483, 0.375], ["Cr", "4b", 0.5, 0.2461, 0], ["O", "8d", 0.0268, 0.2435, 0.7681], ["O", "8d", 0.2433, 0.4674, 0.9888]], "relaxed_in": "r²SCAN+U (U = 2.3 eV on Co, 1.7 eV on Mn and 1 eV on Cr)", "starting_structure": "a calculated one from the Open Quantum Materials Database"}, "ground_state": {"method": "r²SCAN+U", "program": "dft", "energy_above_hull_meV_per_atom": 73, "magnetic_order": "antiferromagnetic"}, "notes_on_the_results": {"notes": ["Those differ slightly, which adds to the error of any difference between the runs, and can by itself fail a check.", "The forces are those of the antiferromagnetic state that was calculated, at 0 K. Its spins or orbitals then have less symmetry than the crystal, so the fit averages the force constants over their domains, and misses the harmonic forces by 2.0%. Heat that the spins carry is left out, and so is their scattering of phonons. That scattering would lower the lattice's part, above all where the spins are disordered. In our test at 300 K, MnF₂, MnO and MnTe, and NiO and Fe₂O₃ with a U, came out at 0.7 to 1.4 times their measured conductivities, but Cr₂O₃ at 3.4 times.", "The conductivity would be 6% higher without four-phonon scattering, and 1% lower in the relaxation-time approximation.", "Our own correction for the longest sound waves, which phono3py's mesh samples poorly, gives 14% of the conductivity.", "The grains' walls are taken to scatter every phonon. The conductivity in grains includes 0.70 W/(m K) of tunnelling, which was calculated again with the walls' scattering added to the modes' widths.", "Tunnelling isn't calculated again for the mean values without four-phonon scattering and with one isotope of each element, but is held at 0.70 W/(m K).", "By the fitted force constants, the lowest optical mode at Γ is 132 cm⁻¹, moving the atoms mostly perpendicular to c, with 29% of its kinetic energy on Mn, 27% on O (14% on O1 and 13% on O2), 23% on Co and 21% on Cr; and the lowest mode of the waves that double the cell, at Z, is 75 cm⁻¹, moving the atoms mostly perpendicular to c, with 28% of its kinetic energy on Mn, 27% on O (14% on O1 and 13% on O2), 24% on Co and 22% on Cr. A mode can be low because its atoms are heavy, so these shares needn't show which atom is held most loosely.", "A separate calculation of its harmonic spectrum, by frozen waves, found no imaginary mode at its own wavevectors."]}, "run_times": {"this_property": ["Drawing of randomly displaced supercells: 3 s on 4 vCPUs (Intel Xeon).", "r²SCAN+U single point, 51 runs (spin-polarised): from 71 s (112 atoms, 2 k-points) to 26 min (140 atoms, 6 k-points) on 16 vCPUs, summing to 4.1 h.", "r²SCAN+U single point (112 atoms, 3 k-points, spin-polarised): 97 s on 32 vCPUs (AMD EPYC).", "r²SCAN+U single point, with its SCF unconverged, 2 runs (140 atoms, 6 k-points, spin-polarised): 31 to 70 min each on 16 vCPUs.", "r²SCAN+U single point, 2 runs (140 atoms, 6 k-points, spin-polarised): 98 min to 1.8 h each on 32 vCPUs (Intel Xeon).", "PBEsol+U single point (28 atoms, 36 k-points, spin-polarised): 25 s on 4 vCPUs (AMD EPYC).", "PBEsol+U single point (28 atoms, 150 k-points, spin-polarised): 26 s on 16 vCPUs (AMD EPYC).", "PBEsol+U relaxation (28 atoms, 36 k-points, spin-polarised, 5 steps): 15 s on 16 vCPUs (AMD EPYC).", "PBEsol+U single point with band energies, 3 runs (28 atoms, 150 k-points, spin-polarised): from 26 s (bands at 10 k-points) to 87 s (bands at 97 k-points) on 16 vCPUs, summing to 3.0 min.", "PBEsol+U DFPT permittivity and Born charges with their ground state (28 atoms, 60 k-points, further k-points of its own for the field's response, spin-polarised): 82 s on 16 vCPUs (AMD EPYC).", "phono3py and FourPhonon, phonon Boltzmann transport with three-phonon scattering and randomly sampled four-phonon processes, after a fit of force constants to given forces (28 atoms, 245 three-phonon q-points): 5.3 min on 16 vCPUs (AMD EPYC).", "Together these used 205 vCPU-hours."]}}